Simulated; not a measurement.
{"formula": "ZrO2", "space_group": "P2_1/c", "property": "point defect", "of": {"defect": "C on O's site", "site": ["O", "4e", 0.4313, 0.1674, 0.6551]}, "method": {"name": "HSE06 supercell at one k-point, with the atoms relaxed from where r²SCAN left them after a search in PBEsol, and corrected for its size, with r²SCAN's changes of energy in a larger supercell of 144 atoms", "program": "VASP 6.6.1, with our DFT code for the band gap and the permittivities, and pydefect 0.10.1 for the correction", "known_error": "Only two deep acceptors' levels were checked, which were 0.06 and 0.13 eV deeper than measured; those tests had no larger supercell and no relaxation in the hybrid."}, "notes": ["The remaining notes are on the crystal's structure and ground state.", "The gap in r²SCAN is typically 20 to 30% too narrow, by our tests."], "caution": "Some of these results are doubtful; see the notes after them.", "values": {"host_band_gap_eV": 5.26, "stable_charges": [4, 3, 2, 1, 0, -1, -2], "further_charges_may_be_stable": true, "transition_levels": [{"charges": "+4/+3", "above_valence_band_eV": 2.52, "below_conduction_band_eV": 2.74}, {"charges": "+3/+2", "above_valence_band_eV": 3.07, "below_conduction_band_eV": 2.19}, {"charges": "+2/+1", "above_valence_band_eV": 3.08, "below_conduction_band_eV": 2.18}, {"charges": "+1/0", "above_valence_band_eV": 3.19, "below_conduction_band_eV": 2.07}, {"charges": "0/-1", "above_valence_band_eV": 3.23, "below_conduction_band_eV": 2.03}, {"charges": "-1/-2", "above_valence_band_eV": 3.34, "below_conduction_band_eV": 1.92}], "capture_of_a_carrier": {"charge_before": 4, "captures": "electron", "zero_phonon_line_eV": 2.74, "relaxation_energy_eV": 1.15, "mean_phonon_energy_meV": 90, "huang_rhys_factor": 12.8, "classical_barrier_to_nonradiative_capture_eV": 0.55, "emission_peak_if_radiative_eV": 1.59, "emission_width_at_300_K_eV": 0.78}}, "structure": {"cell": {"a": 5.154, "b": 5.225, "c": 5.332, "beta": 99.41}, "sites": [["Zr", "4e", 0.2239, 0.0422, 0.2903], ["O", "4e", 0.0503, 0.7427, 0.5222], ["O", "4e", 0.4313, 0.1674, 0.6551]], "relaxed_in": "r²SCAN", "starting_structure": "a measured one from the Crystallography Open Database"}, "ground_state": {"method": "r²SCAN", "program": "our DFT code", "energy_above_hull_meV_per_atom": 0, "magnetic_order": "none"}, "notes_on_the_results": {"notes": ["Charges from +4 to −2 were calculated, in a supercell of 72 atoms whose images lie 9.6 Å apart. There, at one mean-value k-point, away from Γ, VASP relaxed 104 defect structures with PBEsol, and then, with r²SCAN, the best at each charge that the defect held. A relaxation stops, often at its first step in the second functional, once it is predicted to gain under 4 meV more in the first or 8 meV in the second, and that gain is counted. One that runs out of steps may have up to 50 meV left. The size correction (after Kumagai and Oba) uses a static permittivity of 17 to 23 by axis. Each of two sites of O had its own search through the charges. The numbers here are for the site O2, on which the defect costs least in r²SCAN, to within 0.05 eV, at a charge of +3.", "VASP then relaxed the perfect cell and seven of the defect's structures in HSE06, on the same lattice. The perfect cell's atoms moved by up to 0.01 Å, which gained 0.03 eV, and the defect's structures were given the same moves beforehand. The valence-band top is the perfect cell's highest level, moved by r²SCAN's step from its k-point to the true top. The gap of 5.26 eV is HSE06's by our DFT code on r²SCAN's structure, plus the 0.05 eV by which relaxing widened it at the cell's k-point.", "With r²SCAN, VASP also relaxed the states that are stable or nearly so in a larger supercell, of 144 atoms whose images lie 12.5 Å apart, and corrected them likewise. That changed their energies by +0.06 eV at +4, +0.04 eV at +3, +0.03 eV at +2, +0.05 eV at +1, +0.07 eV at 0, +0.01 eV at −1 and −0.01 eV at −2. HSE06 wasn't run in that cell, and its energies at those charges are given the same changes.", "As the Fermi level rises through the gap, the defect's charge goes from +4 to +3, then +2, then +1, then 0, then −1, then −2. (+4/+3) lies 2.52 eV above the valence-band top and 2.74 eV below the conduction-band bottom. (+3/+2) lies 3.07 eV above the valence-band top and 2.19 eV below the conduction-band bottom. (+2/+1) lies 3.08 eV above the valence-band top and 2.18 eV below the conduction-band bottom. (+1/0) lies 3.19 eV above the valence-band top and 2.07 eV below the conduction-band bottom. (0/−1) lies 3.23 eV above the valence-band top and 2.03 eV below the conduction-band bottom. (−1/−2) lies 3.34 eV above the valence-band top and 1.92 eV below the conduction-band bottom.", "Counting from the valence-band top, the study from r²SCAN's energies, in HSE06's gap of 5.21 eV on r²SCAN's structure, has (+4/+3) at 2.39 eV; (+3/+1) at 2.95 eV; (+1/−1) at 3.06 eV; (−1/−2) at 3.34 eV.", "At a charge of −2, it has 3 Zr at 2.01 to 2.07 Å, where O had 3 Zr at 2.06 to 2.15 Å. At a charge of −1, with one unpaired electron and 60% of the atoms' spin on one C, it has 3 Zr at 2.10 to 2.20 Å, where O had 3 Zr at 2.06 to 2.15 Å. At a charge of 0, it has 1 O at 1.52 Å and 3 Zr at 2.20 to 2.24 Å, where O had 3 Zr at 2.06 to 2.15 Å, and lies 1.0 Å off the site. At a charge of +1, with one unpaired electron and 53% of the atoms' spin on one C, it has 1 O at 1.40 Å and 2 Zr at 2.24 to 2.31 Å, where O had 3 Zr at 2.06 to 2.15 Å, and lies 1.0 Å off the site. At a charge of +2, it has 2 O at 1.48 Å, where O had 3 Zr at 2.06 to 2.15 Å, and lies 0.9 Å off the site, and 2 O atoms have moved 0.8 to 0.9 Å towards the defect's site.", "The defect's own relaxation in HSE06 gained 0.02 eV at +4, 0.01 eV at +3, 0.01 eV at +2, 0.01 eV at +1, 0.01 eV at 0, 0.00 eV at −1 and 0.01 eV at −2.", "At a charge of +4 the defect can capture an electron from the conduction-band bottom, which frees 2.74 eV. The atoms then move, by 2.3 amu^½ Å in mass-weighted distance, and give 1.15 eV to phonons, so the emission peaks at 1.59 eV. Of that relaxation, 0.34 eV is the correction for the cell's size, mostly for the ions' polarisation beyond it. The motion and its forces are only those within the cell. By the forces that set off that motion, the phonons' mean energy is 90 meV, and so the Huang–Rhys factor is 13. That makes the band 0.76 eV wide at half its height in the cold, and 0.78 eV at 300 K. The two states' parabolas cross 0.55 eV up, which is the classical barrier to capture without light. Any error in HSE06's gap passes into these energies. Stiff modes rule the phonons' mean energy, so the Huang–Rhys factor is a lower bound. In our one test, HSE06 put the emission of C in GaN 0.6 eV too low.", "The levels on the other site are only for information, and are from r²SCAN's energies in the first supercell, counted from HSE06's valence-band top. On O1 it costs 0.75 eV more in mid-gap, and has (+4/+1) at 2.65 eV; (+1/−1) at 2.79 eV; (−1/−2) at 2.83 eV.", "No charge more positive than +4 was calculated, though it may reach one, so a level may be missing. Only the nearest neighbours are listed, so longer bonds may be left out. An element's sites are numbered in the order in which the structure lists them.", "The charges +2, +1, 0 and −1 are stable by 0.05 eV at most, which is within this method's error, so they may not all be stable. HSE06 often makes so wide a gap too narrow, by a few tenths of an eV or, in the widest, by over 2 eV, so levels may lie further from one edge or both than is given, and one just inside the true gap may be missed."]}, "run_times": {"this_property": ["Our DFT code, r²SCAN single point (12 atoms, 72 k-points): 8 s on 4 vCPUs (AMD EPYC).", "Our DFT code, HSE06 single point with band energies (12 atoms, 40 k-points, bands at 5 k-points): 29 s on 16 vCPUs (AMD EPYC).", "Our DFT code, r²SCAN single point with band energies (12 atoms, 126 k-points, bands at 4 k-points): 7 s on 4 vCPUs (AMD EPYC).", "Our DFT code, r²SCAN DFPT Γ-point phonons, permittivity and Born charges with their ground state (12 atoms, 72 k-points, further k-points of its own for the field's response): 28 s on 16 vCPUs (Intel Xeon).", "pydefect, finite-size charge corrections, 104 runs: 1 to 3 s each on 4 vCPUs, summing to 3.8 min.", "Its runs, timed or not, include those on the perfect crystal, and the semilocal search for the defect's structures."]}}